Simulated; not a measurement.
{"material": "amorphous B₅₀Si₂₉Zn₁₄P₇ oxide", "family": "silicate glasses and oxynitrides", "design": {"base": "B", "second": "Si", "second_percent": 29, "third": "Zn", "third_percent": 14, "fourth": "P", "fourth_percent": 7, "nitrogen": 0}, "nominal_atomic_percent": {"B": 18.9, "O": 62.19, "P": 2.65, "Si": 10.96, "Zn": 5.29}, "method": "One cell of this glass, which learned potentials quenched from the melt and DFT then relaxed. One cell's values scatter about the glass's. Springs kept the hot anions from pairing. So fast a quench leaves more disorder than a real glass has, and the composition may really crystallise or unmix. VASP then calculated the cells in r²SCAN+rVV10 at one k-point, without spin. A cell counts as relaxed if no force is over 0.15 eV/Å. A learned potential proposes how the ions follow a strain or a field, and directions in which it slides are pinned. That can leave one cell's modulus a fifth too high. The moduli are Voigt's averages, an upper bound. Neighbours are counted within 1.32 times the cation's usual distance to its three nearest anions, and their means are over the cations. The mean bond length averages each kind of bond's median. The formation energy is from the elements' crystals and molecules, whose runs had their own cutoff and k-meshes, with no correction. The electrons' responses are plain r²SCAN's. The spectrum is of independent electrons on a finer mesh, with the empty bands raised by HSE06's shift. Tauc's line is fitted where α is 30,000 to 200,000 per cm, and no gap is given where it ends well below the cells' lowest transitions. The index is at 633 nm, from ε∞ in a finite field, with that spectrum's dispersion.", "check_against_measurements": {"summary": "Against measurements on dense films and bulk glasses of oxides and oxynitrides, this method's mean error, and its root-mean-square error in a change, were: density 1% low and 5% (45 cases); Young's modulus 18% low and 21% (29 cases); index 1% high and 3% (34 cases); dielectric constant κ 3% low and 37% (76 cases); Tauc gap 13% low and 23% (31 cases, and 1 with no value). Over amorphous materials of all sorts, they were 1% high and 2% for 50 bond lengths, and 1% high and 13% for 53 coordination numbers. No formation energy or thermal conductivity was compared.", "properties": {"density": {"bar": "met", "least_change_taken_as_resolved": "12%"}, "Young's modulus": {"bar": "missed, with an error in a change of 21% (23% among films), against a bar of 11% and 64% for predicting no change", "least_change_taken_as_resolved": "26%"}, "refractive index": {"bar": "missed, with an error in a change of 4.1% among films, against a bar of 3.5% and 19% for predicting no change", "least_change_taken_as_resolved": "7%"}, "dielectric constant κ": {"bar": "missed, with an error in a change of 37% (45% among films), against a bar of 15% and 90% for predicting no change", "least_change_taken_as_resolved": "57%"}, "Tauc gap": {"bar": "missed, with an error in a change of 23%, against a bar of 9% and 39% for predicting no change", "least_change_taken_as_resolved": "26%"}, "mean bond length": {"bar": "missed, with an error in a change of 2.7% among films, against a bar of 2% and 22% for predicting no change", "least_change_taken_as_resolved": "4%"}, "mean coordination number": {"bar": "missed, with an error in a change of 13% (15% among films), against a bar of 10% and 69% for predicting no change", "least_change_taken_as_resolved": "17%"}}}, "atoms_in_the_cell": {"B": 19, "O": 63, "P": 3, "Si": 11, "Zn": 5}, "density_g_per_cm3": 2.342, "youngs_modulus_gpa": 40.633, "mean_coordination": 3.5, "mean_bond_length_angstrom": 1.554, "formation_energy_ev_per_atom": -2.534, "static_dielectric_constant": 4.041, "refractive_index": 1.498, "tauc_gap_ev": 6.01, "bulk_modulus_gpa": 21.628, "shear_modulus_gpa": 17.117, "electronic_dielectric_constant": 2.218, "hse06_gap_between_levels_at_gamma_ev": 5.617, "failures": [], "structure_from_the_learned_potential": {"cubic_cell_side_angstrom": 11.2, "positions_angstrom": {"B": [[5.87, 9.219, 4.568], [0.025, 7.58, 7.041], [6.715, 6.757, 8.168], [5.049, 4.521, 3.099], [6.924, 7.504, 5.831], [1.874, 5.645, 0.274], [9.149, 4.233, 0.861], [9.637, 6.874, 3.484], [0.292, 3.91, 0.878], [10.568, 9.656, 5.889], [10.765, 11.115, 10.746], [1.473, 10.167, 4.504], [5.346, 5.759, 5.264], [10.059, 2.068, 0.507], [4.125, 0.467, 1.25], [7.815, 1.997, 3.937], [5.968, 2.87, 10.601], [3.118, 6.279, 5.917], [3.601, 2.481, 2.867]], "O": [[8.62, 2.969, 3.568], [4.447, 6.166, 6.218], [2.253, 9.474, 9.585], [9.876, 2.986, 6.235], [6.326, 7.39, 9.356], [2.646, 7.073, 4.916], [2.549, 2.617, 8.929], [10.434, 10.672, 9.469], [10.401, 4.731, 1.086], [0.443, 9.434, 4.937], [4.807, 2.228, 10.268], [0.572, 4.54, 5.166], [3.54, 1.356, 2.114], [5.89, 10.698, 6.697], [4.316, 3.568, 2.479], [1.53, 4.409, 0.796], [7.073, 8.68, 5.073], [0.18, 1.611, 8.435], [4.897, 3.461, 7.946], [2.41, 8.795, 0.872], [1.174, 7.965, 7.643], [5.857, 10.321, 3.821], [6.57, 6.352, 5.19], [9.775, 7.998, 2.931], [2.888, 2.551, 4.037], [6.861, 3.297, 9.648], [7.102, 7.61, 7.174], [7.37, 3.025, 7.129], [2.262, 5.571, 6.717], [0.118, 2.55, 0.758], [5.932, 5.262, 2.359], [5.71, 5.575, 10.923], [4.922, 4.765, 4.436], [7.919, 10.466, 2.226], [1.563, 0.321, 4.676], [11.162, 10.618, 6.988], [4.363, 0.86, 8.11], [4.011, 7.764, 2.684], [4.754, 8.565, 4.96], [3.402, 10.098, 6.932], [0.693, 4.075, 7.726], [1.943, 2.129, 6.466], [8.947, 0.845, 7.556], [10.983, 6.188, 6.921], [8.094, 5.107, 0.868], [10.276, 8.385, 6.534], [3.953, 6.609, 9.37], [3.346, 11.135, 0.248], [0.703, 10.713, 0.175], [5.416, 0.037, 1.417], [8.98, 2.911, 0.536], [4.08, 0.886, 5.611], [6.722, 5.415, 8.033], [6.192, 3.222, 0.682], [7.898, 1.387, 5.251], [2.511, 9.544, 3.851], [6.792, 1.493, 3.159], [4.856, 7.875, 0.171], [9.882, 0.784, 0.116], [2.988, 6.183, 0.928], [9.404, 10.216, 5.267], [1.248, 6.215, 10.461], [9.453, 5.781, 4.047]], "P": [[5.142, 6.846, 10.236], [0.781, 5.072, 6.535], [4.464, 11.164, 6.829]], "Si": [[8.602, 2.149, 6.548], [10.419, 0.346, 8.101], [2.179, 10.073, 11.08], [6.524, 4.781, 0.944], [3.511, 7.67, 1.166], [4.12, 2.313, 8.803], [3.42, 8.258, 4.101], [2.586, 1.454, 5.159], [6.56, 11.191, 2.59], [1.321, 2.584, 7.868], [6.471, 3.821, 8.167]], "Zn": [[2.068, 7.433, 9.322], [9.045, 9.659, 3.447], [1.674, 9.838, 7.756], [9.89, 3.986, 4.586], [7.701, 10.667, 6.004]]}}, "structure_relaxed_by_dft": {"cubic_cell_side_angstrom": 11.126, "positions_angstrom": {"B": [[5.861, 9.158, 4.498], [11.122, 7.518, 6.982], [6.683, 6.771, 8.104], [4.978, 4.535, 3.079], [6.933, 7.46, 5.764], [1.894, 5.535, 0.277], [9.112, 4.19, 0.935], [9.591, 6.844, 3.442], [0.33, 3.809, 0.925], [10.497, 9.59, 5.82], [10.631, 10.977, 10.668], [1.468, 10.109, 4.452], [5.325, 5.724, 5.254], [9.97, 2.01, 0.508], [4.061, 0.493, 1.21], [7.744, 2.024, 3.882], [5.956, 2.858, 10.551], [3.112, 6.251, 5.935], [3.528, 2.511, 2.826]], "O": [[8.553, 3.005, 3.529], [4.444, 6.144, 6.222], [2.23, 9.373, 9.527], [9.867, 2.905, 6.178], [6.274, 7.422, 9.278], [2.63, 7.049, 4.94], [2.528, 2.579, 8.911], [10.306, 10.534, 9.39], [10.38, 4.642, 1.196], [0.449, 9.354, 4.88], [4.804, 2.192, 10.218], [0.612, 4.492, 5.141], [3.489, 1.383, 2.079], [5.843, 10.615, 6.62], [4.237, 3.604, 2.436], [1.573, 4.303, 0.831], [7.075, 8.62, 4.972], [0.155, 1.568, 8.428], [4.871, 3.44, 7.901], [2.375, 8.716, 0.9], [1.145, 7.901, 7.588], [5.81, 10.251, 3.736], [6.557, 6.296, 5.159], [9.716, 7.946, 2.838], [2.823, 2.577, 4.005], [6.841, 3.293, 9.59], [7.106, 7.605, 7.106], [7.362, 3.07, 7.068], [2.256, 5.523, 6.726], [0.123, 2.458, 0.747], [5.872, 5.285, 2.355], [5.74, 5.593, 10.843], [4.865, 4.745, 4.424], [7.878, 10.425, 2.149], [1.525, 0.339, 4.615], [11.091, 10.549, 6.923], [4.328, 0.84, 8.044], [3.996, 7.677, 2.693], [4.754, 8.517, 4.944], [3.367, 10.018, 6.856], [0.669, 4.036, 7.706], [1.917, 2.092, 6.454], [8.848, 0.815, 7.496], [10.894, 6.124, 6.868], [8.082, 5.094, 0.938], [10.174, 8.324, 6.465], [3.935, 6.561, 9.314], [3.266, 11.073, 0.227], [0.634, 10.571, 0.181], [5.357, 0.065, 1.356], [8.913, 2.881, 0.562], [4.042, 0.888, 5.552], [6.666, 5.426, 7.996], [6.166, 3.237, 0.702], [7.817, 1.401, 5.195], [2.53, 9.505, 3.819], [6.732, 1.51, 3.098], [4.822, 7.852, 0.176], [9.752, 0.737, 0.099], [2.998, 6.112, 0.915], [9.351, 10.181, 5.193], [1.253, 6.071, 10.375], [9.412, 5.785, 4.074]], "P": [[5.122, 6.837, 10.161], [0.786, 5.021, 6.513], [4.424, 11.085, 6.76]], "Si": [[8.548, 2.137, 6.489], [10.319, 0.314, 8.046], [2.128, 9.977, 11.018], [6.503, 4.793, 0.959], [3.491, 7.603, 1.177], [4.102, 2.285, 8.761], [3.412, 8.208, 4.099], [2.545, 1.466, 5.116], [6.507, 0.01, 2.517], [1.294, 2.544, 7.857], [6.442, 3.831, 8.116]], "Zn": [[2.03, 7.337, 9.258], [8.995, 9.61, 3.38], [1.661, 9.768, 7.71], [9.848, 3.976, 4.566], [7.657, 10.605, 5.965]]}}, "run_times": ["melt and quench on the learned potential PET-MAD-S 1.6 (with VASP's single points, to correct its pressure), 6 runs (97 to 102 atoms): 6,932 to 7,631 s each on 4 vCPUs (AMD EPYC).", "r²SCAN+rVV10 relaxation in VASP, 6 runs (97 to 102 atoms): 657 to 2,214 s each on 16 vCPUs (AMD EPYC, Intel Xeon).", "r²SCAN response to a field in VASP, 4 runs (101 to 102 atoms): 1,015 to 1,753 s each on 16 vCPUs (AMD EPYC, Intel Xeon).", "r²SCAN response to a field in VASP (again, by damped steps, as the Born charges had missed their sum rule), 3 runs (101 to 102 atoms): 1,061 to 2,801 s each on 16 vCPUs (AMD EPYC, Intel Xeon).", "r²SCAN+rVV10 force constants in VASP, 4 runs (101 to 102 atoms): 840 to 1,342 s each on 16 vCPUs (AMD EPYC, Intel Xeon).", "r²SCAN+rVV10 elastic constants in VASP, 4 runs (97 to 101 atoms): 1,995 to 2,728 s each on 16 vCPUs (AMD EPYC, Intel Xeon).", "HSE06 levels in VASP, 4 runs (101 to 102 atoms): 131 to 388 s each on 16 vCPUs (AMD EPYC, Intel Xeon).", "r²SCAN optical spectrum in VASP, 4 runs (101 to 102 atoms): 517 to 909 s each on 16 vCPUs (AMD EPYC, Intel Xeon).", "r²SCAN+rVV10 elastic constants in VASP, with no result, 2 runs: 2,235 to 2,305 s each on 16 vCPUs (AMD EPYC)."]}